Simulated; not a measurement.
{"formula": "Y2HfZn6", "space_group": "P6/mmm", "property": "Bader charges", "method": {"name": "r²SCAN, with Bader's analysis of the density", "program": "our DFT code", "known_error": "In our tests on over 100 crystals, our DFT code's and VASP's mean charges of an element differed by 0.01 e in the median, and by about 0.3 e at most, in perchlorates, where our DFT code's match a calculation with all the electrons."}, "notes": ["A Bader charge is not an oxidation state: in a salt it's usually smaller, and in an alloy it also counts how the atoms share the space.", "Our own script averages the atoms' charges, and gives any maximum of the density on a bond between two like atoms of a non-metal or metalloid to those atoms.", "Electrons between the atoms, as in an electride, count as an atom's unless the density has a maximum there.", "The values leave out spin–orbit coupling."], "caution": "The crystal's structure or ground state is in some doubt; see the notes after the results.", "values": {"mean_charges_e": {"Y": 1.6, "Hf": 1.38, "Zn": -0.76}, "mean_basin_volumes_Å3": {"Y": 15.8, "Hf": 17.1, "Zn": 19.8}}, "structure": {"cell": {"a": 7.573, "c": 3.372}, "sites": [["Y", "2c", "1/3", "2/3", 0], ["Hf", "1a", 0, 0, 0], ["Zn", "6k", 0.3267, 0, 0.5]], "relaxed_in": "r²SCAN", "starting_structure": "a calculated one from the Alexandria database"}, "ground_state": {"method": "r²SCAN", "program": "our DFT code", "energy_above_hull_meV_per_atom": 42, "magnetic_order": "ferromagnetic"}, "notes_on_the_results": {"notes": ["The remaining notes are on the crystal's structure and ground state.", "DFT often gives a metal weak moments that the real one lacks, so this one's may not be real."]}, "run_times": {"this_property": ["Our DFT code, r²SCAN single point with Bader charges (9 atoms, 720 k-points, spin-polarised): 90 s on 4 vCPUs (AMD EPYC)."]}}